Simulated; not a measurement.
{"formula": "Mn2IrSi", "space_group": "F-43m", "property": "orbital make-up of the electronic states", "method": {"name": "r²SCAN, with Löwdin's projections of the states", "program": "our DFT code", "known_error": "In our tests on 61 crystals, our DFT code and VASP agreed within 0.05 eV on a centre and 1 point on a share nine times in ten, but another choice of orbitals often changes a share by 10 to 60% of itself, and typically moves a centre by 0.1 eV, or by 0.3 for an early metal's d and 0.7 for a metal's p."}, "notes": ["Our DFT code projects the states on free atoms' orbitals, made orthogonal by Löwdin's method, and our own script averages over energy, so counts and shares are approximate.", "A shell's centre is the mean energy of the middle 80% of its filled states, over all its element's atoms, and its marks are the means around their 10% and 90% points. Its count includes its share of the bonds, so a formally empty shell has one too.", "Energies are from the Fermi level, and states are counted down to −12 eV, or −17 for Si 3p. A shell may have gaps between its marks, so its centre is a mean and needn't be a level. Weight in a distant band can pull a mark far out, and the centre too.", "Densities of states are of both spins, and are converged to about 5%, except beside narrow peaks and in dips. Those at the Fermi level are averaged over about 0.1 eV, so beside a steep edge they take in its tail.", "The rest of the states lies in shells that aren't named, such as most elements' outer s, or in no orbital, as between the atoms. Most metals' empty p shells aren't projected on, so their neighbours' counts and shares take in part of that weight.", "These states are calculated without spin–orbit coupling, which would split Ir 5d.", "The remaining notes are on the crystal's structure and ground state.", "r²SCAN can give a metal moments that are too large, or that the real one lacks, and can choose the wrong order.", "r²SCAN's large moments on Mn made several metals' volumes over 5% too large in our tests."], "caution": "The crystal's structure or ground state is in some doubt; see the notes after the results.", "values": {"filled_shells": {"Mn 3d": {"electrons_per_atom": 5.7, "centre_eV": -3.08, "lower_mark_eV": -5.3, "upper_mark_eV": -1.0}, "Ir 5d": {"electrons_per_atom": 8.2, "centre_eV": -3.78, "lower_mark_eV": -6.1, "upper_mark_eV": -1.3}, "Si 3p": {"electrons_per_atom": 3.2, "centre_eV": -4.86, "lower_mark_eV": -7.3, "upper_mark_eV": -1.1}}, "states_at_the_fermi_level_per_eV_per_atom": 0.62, "mean_states_per_eV_per_atom_in_ranges_from_the_fermi_level": {"−1.5 to 0 eV": 0.57, "−0.3 to 0 eV": 0.64, "0 to 0.3 eV": 0.56, "0 to 1.5 eV": 0.59}, "shares_at_the_fermi_level_percent": {"Mn 3d": 50, "Ir 5d": 24, "Si 3p": 14, "the rest": 12}, "states_at_the_fermi_level_per_eV_per_atom_of_its_element": {"Mn 3d": 0.62, "Ir 5d": 0.58, "Si 3p": 0.35}}, "structure": {"cell": {"a": 5.963}, "sites": [["Mn", "4a", 0, 0, 0], ["Mn", "4c", 0.25, 0.25, 0.25], ["Ir", "4b", 0.5, 0.5, 0.5], ["Si", "4d", 0.75, 0.75, 0.75]], "relaxed_in": "r²SCAN", "starting_structure": "a calculated one from the Open Quantum Materials Database"}, "ground_state": {"method": "r²SCAN", "program": "our DFT code", "energy_above_hull_meV_per_atom": 148, "magnetic_order": "antiferromagnetic", "kind_of_order_is_decided_in_this_method": false}, "notes_on_the_results": {"notes": ["Within 1.5 eV of the Fermi level the density of states, per eV and atom and averaged over about 0.1 eV, is highest (0.85) at the lower end of that range. Within 1.5 eV of the Fermi level it is lowest (0.30) at −0.55 eV.", "The remaining notes are on the crystal's structure and ground state.", "The magnetic order is undecided, since the lowest states are too close to rank with confidence.", "In its magnetic order, a distortion strains the crystal by up to 0.3% and shifts atoms by up to 0.03 Å, which is averaged out in the structure that is given."]}, "run_times": {"this_property": ["Our DFT code, r²SCAN single point with density of states (8 atoms, 10×10×10 k-mesh, 18×18×18 k-mesh for the density of states, spin-polarised): 98 s on 16 vCPUs (AMD EPYC)."]}}